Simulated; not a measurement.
{"formula": "Rb3Sc3ThTe8", "space_group": "R-3m", "property": "phonon spectrum", "method": {"name": "harmonic phonons by finite displacements in r²SCAN+rVV10", "program": "The DFT code for the forces and phonopy 4.13 for the interpolation, with our own scripts for the force constants and sums", "known_error": "In our tests of r²SCAN on insulators without moments, the highest optical frequency at Γ, without any longitudinal shift, was typically 1.3% from the measured one (91 crystals) and the entropy at 298 K 1.2% (62), with nine in ten within about 6 and 4%, but one soft polar mode was 30% too low."}, "notes": ["The force constants are from frozen waves at 4 distinct wavevectors, on a superlattice that is at least 17 Å across.", "The LO–TO splitting is from Born charges and ε∞ found by perturbation theory with r²SCAN.", "The optical frequencies at Γ are without the shift of the longitudinal modes.", "The sums over the modes are given whether or not the crystal survives to each temperature, and leave out anharmonicity and thermal expansion.", "An instability between the calculated wavevectors could be missed, as could a weak one to a uniform strain.", "The Debye temperature is that of a Debye spectrum with the same mean frequency, and can lie far from the usual one, which rests on the sound waves.", "The dispersion's lines are in the reciprocal axes of the conventional cell, and run from Γ up to the wave that doubles the primitive cell. A point with * is interpolated, which is least sure for the lowest branches, and can make a real mode imaginary. At ζ = 0 the longitudinal modes have their shift for that direction.", "Wavevectors q are in the reciprocal axes of the conventional cell.", "The vibrations are calculated without spin–orbit coupling, which can shift them with such heavy atoms.", "The remaining notes are on the crystal's structure and ground state.", "Without spin–orbit coupling, a narrow gap in r²SCAN+rVV10 of a compound of Sb, Te, Hg or Tl can be too wide as well as too narrow.", "With spin–orbit coupling a gap in r²SCAN+rVV10 is usually too narrow, so it needn't be nearer the real one than the gap without."], "structure": {"cell": {"a": 8.616, "c": 25.462}, "sites": [["Rb", "9d", 0.5, 0, 0.5], ["Sc", "9e", 0.5, 0, 0], ["Th", "3a", 0, 0, 0], ["Te", "6c", 0, 0, 0.27], ["Te", "18h", 0.1573, 0.8427, 0.6001]], "relaxed_in": "r²SCAN+rVV10", "starting_structure": "a calculated one from the Alexandria database"}, "values": {"has_imaginary_modes": false, "highest_frequency_cm-1": 239, "optical_frequencies_at_gamma_cm-1": [40, 47, 47, 51, 53, 53, 64, 64, 72, 73, 73, 82, 88, 91, 91, 94, 94, 95, 95, 98, 99, 99, 99, 105, 108, 108, 120, 120, 121, 121, 123, 129, 130, 156, 156, 163, 165, 165, 220, 223, 223, 234], "highest_longitudinal_frequency_at_gamma_cm-1": 239, "frequencies_at_zone_boundary_cm-1": {"q = (0, 0, 3/2)": [24, 24, 39, 45, 53, 53, 60, 60, 62, 64, 64, 72, 72, 73, 77, 77, 77, 88, 90, 90, 92, 94, 96, 96, 100, 100, 107, 108, 108, 121, 121, 125, 125, 128, 130, 136, 156, 156, 162, 165, 165, 222, 222, 222, 239], "q = (0, 1/2, 1)": [29, 31, 34, 37, 47, 52, 53, 56, 58, 64, 67, 67, 73, 82, 82, 85, 88, 92, 92, 93, 97, 98, 98, 99, 101, 104, 105, 107, 113, 116, 119, 119, 125, 125, 130, 142, 157, 165, 188, 191, 199, 200, 205, 211, 225], "q = (1/2, 0, 1/2)": [32, 40, 50, 51, 52, 55, 56, 59, 62, 64, 67, 70, 70, 74, 75, 76, 78, 82, 83, 85, 91, 96, 99, 104, 105, 107, 108, 109, 113, 119, 121, 123, 125, 125, 128, 142, 156, 165, 186, 193, 197, 198, 210, 212, 234]}, "dispersion_cm-1": {"(ζ, 0, 0)": {"ζ = 0": [0, 0, 0, 40, 47, 47, 51, 53, 53, 64, 64, 72, 73, 75, 82, 88, 91, 91, 94, 94, 95, 95, 98, 99, 99, 100, 105, 108, 108, 120, 120, 121, 123, 126, 129, 130, 156, 159, 163, 165, 205, 220, 223, 233, 234], "ζ = 3/4*": [27, 32, 40, 44, 50, 53, 56, 58, 59, 61, 67, 70, 70, 75, 76, 78, 83, 86, 92, 92, 96, 96, 97, 99, 100, 102, 105, 108, 112, 121, 121, 123, 125, 127, 128, 136, 156, 164, 167, 173, 193, 214, 217, 220, 232], "ζ = 3/2": [29, 31, 34, 37, 47, 52, 53, 56, 58, 64, 67, 67, 73, 82, 82, 85, 88, 92, 92, 93, 97, 98, 98, 99, 101, 104, 105, 107, 113, 116, 119, 119, 125, 125, 130, 142, 157, 165, 188, 191, 199, 200, 205, 211, 225]}, "(ζ, ζ, 0)": {"ζ = 0": [0, 0, 0, 40, 47, 47, 51, 53, 53, 64, 64, 72, 73, 75, 82, 88, 91, 91, 94, 94, 95, 95, 98, 99, 99, 100, 105, 108, 108, 120, 120, 121, 123, 126, 129, 130, 156, 159, 163, 165, 205, 220, 223, 233, 234], "ζ = 1/3*": [31, 39, 40, 49, 50, 54, 54, 59, 60, 62, 68, 70, 72, 75, 75, 79, 80, 87, 91, 93, 96, 96, 98, 99, 105, 106, 107, 110, 110, 118, 119, 120, 125, 128, 133, 134, 156, 182, 185, 185, 203, 203, 208, 209, 220], "ζ = 1/2": [29, 31, 34, 37, 47, 52, 53, 56, 58, 64, 67, 67, 73, 82, 82, 85, 88, 92, 92, 93, 97, 98, 98, 99, 101, 104, 105, 107, 113, 116, 119, 119, 125, 125, 130, 142, 157, 165, 188, 191, 199, 200, 205, 211, 225]}, "(0, 0, ζ)": {"ζ = 0": [0, 0, 0, 40, 47, 47, 51, 53, 53, 64, 64, 72, 73, 73, 82, 88, 91, 91, 94, 94, 95, 95, 99, 99, 99, 104, 108, 108, 116, 120, 120, 121, 121, 123, 129, 130, 156, 156, 163, 165, 165, 222, 223, 223, 239], "ζ = 3/4*": [17, 17, 27, 42, 50, 50, 55, 57, 57, 66, 66, 68, 68, 74, 77, 88, 88, 92, 92, 92, 94, 94, 95, 100, 100, 101, 106, 108, 108, 121, 121, 123, 123, 128, 130, 132, 156, 156, 162, 165, 165, 222, 222, 222, 239], "ζ = 3/2": [24, 24, 39, 45, 53, 53, 60, 60, 62, 64, 64, 72, 72, 73, 77, 77, 77, 88, 90, 90, 92, 94, 96, 96, 100, 100, 107, 108, 108, 121, 121, 125, 125, 128, 130, 136, 156, 156, 162, 165, 165, 222, 222, 222, 239]}}, "density_of_states": {"bin_width_cm-1": 20, "percent_of_modes": [0, 5, 13, 16, 18, 15, 12, 3, 5, 3, 6, 3]}, "mean_frequency_cm-1": 107, "mean_frequency_by_element_cm-1": {"Rb": 73, "Sc": 176, "Th": 89, "Te": 96}, "debye_temperature_of_the_mean_frequency_K": 205, "widest_gap_cm-1": 14, "branch_groups": [{"branches": 36, "range_cm-1": [0, 142], "kinetic_energy_percent": {"Te": 63, "Rb": 25}}, {"branches": 9, "range_cm-1": [156, 239], "kinetic_energy_percent": {"Sc": 84, "Te": 13}}], "zero_point_energy_meV_per_atom": 19.9, "vibrational_free_energy_meV_per_atom": {"50 K": 18, "100 K": 11, "200 K": -18, "298 K": -59, "600 K": -230, "1000 K": -515}, "vibrational_entropy_J_per_K_mol_atoms": {"50 K": 8.3, "100 K": 19.9, "200 K": 35.3, "298 K": 44.8, "600 K": 62.0, "1000 K": 74.7}, "isochoric_heat_capacity_J_per_K_mol_atoms": {"50 K": 13.0, "100 K": 20.2, "200 K": 23.5, "298 K": 24.3, "600 K": 24.8, "1000 K": 24.9}, "isochoric_specific_heat_at_298_K_J_per_g_K": 0.222, "mean_on_site_force_constant_N_per_m": {"Rb": 29, "Sc": 88, "Th": 143, "Te": 79}, "rms_displacement_along_one_axis_at_298_K_Å": {"Rb": 0.15, "Sc": 0.111, "Th": 0.11, "Te": 0.11}, "rms_displacement_along_one_axis_at_0_K_Å": {"Rb": 0.055, "Sc": 0.051, "Th": 0.034, "Te": 0.041}, "rms_displacement_by_axis_at_298_K_Å": {"Rb": {"c": 0.129, "perpendicular to c": 0.16}, "Sc": {"c": 0.123, "perpendicular to c": 0.105}, "Th": {"c": 0.129, "perpendicular to c": 0.099}, "Te": {"c": 0.115, "perpendicular to c": 0.108}}}, "ground_state": {"method": "r²SCAN+rVV10", "program": "dft", "energy_above_hull_meV_per_atom": 7, "magnetic_order": "none"}, "notes_on_the_results": {"notes": ["The zone's boundary is listed only where a wave doubles the cell. The softest mode there has 65% of its kinetic energy on Te and 26% on Th, and moves the atoms mostly perpendicular to c. Th moves furthest."]}, "run_times": {"this_property": ["r²SCAN+rVV10 single point (15 atoms, 4×4×4 k-mesh): 70 s on 4 vCPUs (Intel Xeon).", "r²SCAN+rVV10 single point, 49 runs: from 13 s (15 atoms, 4×4×4 k-mesh) to 96 s (30 atoms, 32 k-points) on 16 vCPUs, summing to 31 min.", "r²SCAN DFPT permittivity and Born charges with their ground state (15 atoms, 50 k-points, further k-points of its own for the field's response): 50 s on 16 vCPUs (AMD EPYC).", "phonopy, phonon spectrum and thermal properties from given force constants (15 atoms): 3 s on 4 vCPUs (AMD EPYC).", "phonopy, phonon density of states from given force constants (15 atoms): 2 s on 4 vCPUs (AMD EPYC).", "phonopy, phonon dispersion from given force constants (15 atoms): 1 s on 4 vCPUs (AMD EPYC).", "Together these used 8.5 vCPU-hours."]}}